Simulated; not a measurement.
{"formula": "MgPdAuGa", "space_group": "F-43m", "property": "Mössbauer parameters", "of": {"nucleus": "197Au"}, "method": {"name": "r²SCAN", "program": "dft", "known_error": "In our tests on ten salts, and no alloy, its splittings missed the measured ones by 0.4 mm/s on average, and by as much where they were small."}, "notes": ["The parameters are for atoms at rest. They are calculated with harder PAW data than usual. Velocities are for the γ ray of 77.3 keV.", "The line was fitted to shifts from −1.47 to +2.45 mm/s, so one outside that range may be further off.", "The values leave out spin–orbit coupling."], "values": {"sites": {"Au": {"isomer_shift_mm_per_s": null, "quadrupole_splitting_mm_per_s": 0}}}, "structure": {"cell": {"a": 6.324}, "sites": [["Mg", "4a", 0, 0, 0], ["Pd", "4c", 0.25, 0.25, 0.25], ["Au", "4d", 0.75, 0.75, 0.75], ["Ga", "4b", 0.5, 0.5, 0.5]], "relaxed_in": "r²SCAN", "starting_structure": "a calculated one from the Alexandria database"}, "ground_state": {"method": "r²SCAN", "program": "dft", "energy_above_hull_meV_per_atom": 92, "magnetic_order": "none"}, "notes_on_the_results": {"notes": ["At Au the isomer shift comes out as +3.12 mm/s.", "By Löwdin's projections, Au's d orbitals hold 9.69 electrons. These counts move charge from anions to cations, so they compare only between sites with like neighbours, and to about 0.03 electron.", "The isomer shift is against a source in Pt, from the density at the nucleus by a straight line that is fitted to the measured shifts of 12 sites. It misses those by nearly a fifth of their range, so the shift isn't given as a value."]}, "run_times": {"this_property": ["r²SCAN single point with electric field gradients, 2 runs (4 atoms, 800 eV cutoff): 33 s (18×18×18 k-mesh) and 69 s (25×25×25 k-mesh) on 4 vCPUs (Intel Xeon).", "r²SCAN single point (4 atoms, 15×15×15 k-mesh): 14 s on 4 vCPUs (AMD EPYC).", "Together these used 7.7 vCPU-minutes."]}}